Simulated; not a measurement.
{"formula": "RuIn3", "space_group": "P4_2/mnm", "property": "relaxed structure and ground state", "method": {"name": "PBE", "program": "dft", "in_general": "The crystal is relaxed with density functional theory in a plane-wave PAW code, using PBE, a GGA functional, with spin. DFT starts from a learned potential's guess (PET-MAD or PET-OMat) where that lies near the starting structure, and from the starting structure too where the guess goes far. A few collinear magnetic orders are tried wherever a moment survives, and the relaxation keeps the starting symmetry unless such an order lowers it. All this is at 0 K, for perfectly ordered crystals, without zero-point energy, spin–orbit coupling, a Hubbard U or long-range dispersion forces."}, "values": {"volume_Å3_per_atom": 23.12, "density_g_per_cm3": 8.0, "formation_energy_eV_per_atom": -0.141, "band_gap_eV": 0.25, "least_direct_gap_eV": 0.6, "magnetic_order": "none"}, "structure": {"cell": {"a": 7.088, "c": 7.363}, "sites": [["Ru", "4f", 0.1549, 0.1549, 0], ["In", "4c", 0, 0.5, 0], ["In", "8j", 0.344, 0.344, 0.2631]], "relaxed_in": "PBE", "starting_structure": "a calculated one from the Materials Project", "before_relaxation": {"space_group": "P4_2/mnm", "cell": {"a": 7.029, "c": 7.314}, "sites": [["Ru", "4f", 0.1559, 0.1559, 0], ["In", "4c", 0, 0.5, 0], ["In", "8j", 0.3447, 0.3447, 0.2635]]}}, "notes_on_the_results": {"notes": ["Relaxed RuIn₃: space group P4_2/mnm, 16 atoms in the primitive cell, 23.12 Å³ per atom, 8.00 g/cm³", "Neighbours: Ru has 8 In (2 at 2.68, 2 at 2.71 and 4 at 2.81 Å) and 1 Ru at 3.11 Å. In1 has 2 Ru at 2.68 Å (180° apart) and 8 In (4 at 3.20 and 4 at 3.30 Å). In2 has 3 Ru (1 at 2.71 and 2 at 2.81 Å) and 6 In at 3.13 to 3.49 Å.", "Formation energy: −0.141 eV per atom, from hcp Ru (space group P6_3/mmc) and tetragonal In (space group I4/mmm).", "Magnetism: no moments survive from a start with parallel spins.", "Band gap (PBE): 0.25 eV, indirect, from a point near k = (0.46, 0.42, 0.5) to a point near k = (0, 0, 0.39). The least direct gap is 0.60 eV, at a point near k = (0.4, 0.4, 0). Here k is in the reciprocal axes of the conventional cell."]}, "run_times": {"this_calculation": ["PBE single point, 5 runs (16 atoms): from 7 s (36 k-points, light settings) to 13 s (128 k-points) on 4 vCPUs (AMD EPYC), summing to 51 s.", "PBE relaxation (16 atoms, 48 k-points, 5 steps): 15 s on 4 vCPUs (AMD EPYC).", "PBE single point with band energies, 3 runs (16 atoms, 54 k-points): from 8 s (bands at 20 k-points) to 16 s (bands at 60 k-points) on 4 vCPUs (AMD EPYC), summing to 33 s.", "Together these used 6.6 vCPU-minutes."]}}